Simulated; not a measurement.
{"formula": "Y3Sc2In3", "space_group": "Immm", "property": "orbital make-up of the electronic states", "method": {"name": "r²SCAN, with Löwdin's projections of the states", "program": "our DFT code", "known_error": "In our tests on 61 crystals, our DFT code and VASP agreed within 0.05 eV on a centre and 1 point on a share nine times in ten, but another choice of orbitals often changes a share by 10 to 60% of itself, and typically moves a centre by 0.1 eV, or by 0.3 for an early metal's d and 0.7 for a metal's p."}, "notes": ["Our DFT code projects the states on free atoms' orbitals, made orthogonal by Löwdin's method, and our own script averages over energy, so counts and shares are approximate.", "A shell's centre is the mean energy of the middle 80% of its filled states, over all its element's atoms, and its marks are the means around their 10% and 90% points. Its count includes its share of the bonds, so a formally empty shell has one too.", "Energies are from the Fermi level, and states are counted down to −17 eV. A shell may have gaps between its marks, so its centre is a mean and needn't be a level. Weight in a distant band can pull a mark far out, and the centre too.", "Densities of states are of both spins, and are converged to about 5%, except beside narrow peaks and in dips. Those at the Fermi level are averaged over about 0.1 eV, so beside a steep edge they take in its tail.", "The rest of the states lies in shells that aren't named, such as most elements' outer s, or in no orbital, as between the atoms. Most metals' empty p shells aren't projected on, so their neighbours' counts and shares take in part of that weight.", "The d shells of Y and Sc are wide enough to take in part of the neighbours' states, so their weight in the filled states and at the Fermi level can be too high.", "These states are calculated without spin–orbit coupling, which would split In 5p."], "values": {"filled_shells": {"Y 4d": {"electrons_per_atom": 2.1, "centre_eV": -1.65, "lower_mark_eV": -5.2, "upper_mark_eV": -0.2}, "Sc 3d": {"electrons_per_atom": 1.8, "centre_eV": -0.9, "lower_mark_eV": -2.8, "upper_mark_eV": -0.2}, "In 5s": {"electrons_per_atom": 1.2, "centre_eV": -5.79, "lower_mark_eV": -7.1, "upper_mark_eV": -3.3}, "In 5p": {"electrons_per_atom": 2.4, "centre_eV": -1.96, "lower_mark_eV": -4.5, "upper_mark_eV": -0.5}}, "states_at_the_fermi_level_per_eV_per_atom": 0.83, "mean_states_per_eV_per_atom_in_ranges_from_the_fermi_level": {"−1.5 to 0 eV": 0.8, "−0.3 to 0 eV": 0.9, "0 to 0.3 eV": 0.63, "0 to 1.5 eV": 0.98}, "shares_at_the_fermi_level_percent": {"Y 4d": 54, "Sc 3d": 26, "In 5p": 13, "the rest": 7}, "states_at_the_fermi_level_per_eV_per_atom_of_its_element": {"Y 4d": 1.2, "Sc 3d": 0.85, "In 5s": 0.009, "In 5p": 0.29}}, "structure": {"cell": {"a": 3.74, "b": 5.21, "c": 21.525}, "sites": [["Y", "2a", 0, 0, 0], ["Y", "4j", 0.5, 0, 0.375], ["Sc", "4i", 0, 0, 0.2397], ["In", "2c", 0.5, 0.5, 0], ["In", "4j", 0.5, 0, 0.1305]], "relaxed_in": "r²SCAN", "starting_structure": "a calculated one from the Alexandria database"}, "ground_state": {"method": "r²SCAN", "program": "our DFT code", "energy_above_hull_meV_per_atom": 79, "magnetic_order": "none"}, "notes_on_the_results": {"notes": ["Within 1.5 eV of the Fermi level the density of states, per eV and atom and averaged over about 0.1 eV, is highest (1.64) at +1.05 eV. Within 1.5 eV of the Fermi level it is lowest (0.53) at −1.15 eV."]}, "run_times": {"this_property": ["Our DFT code, r²SCAN single point with density of states (8 atoms, 10×10×10 k-mesh, 18×18×18 k-mesh for the density of states): 53 s on 16 vCPUs (AMD EPYC)."]}}